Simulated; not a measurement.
{"reaction": "SbCl2(hmds) → SbCl2 + hmds", "what": "Loss of hmds from (bis(trimethylsilyl)amido)dichloroantimony as a radical, in the gas", "ligands": {"hmds": "bis(trimethylsilyl)amido"}, "about": "Each species is calculated as one uncharged molecule in vacuum, in its lowest form found, whatever its form in a real solid, liquid or vapour. Molecules are chosen to fill series, and some have never been made.", "series": ["Loss of hmds from MCl2(hmds) as a radical, in the gas", "Loss of X from SbCl2X as a radical, in the gas", "Loss of hmds from Sb(hmds)Z2 as a radical, in the gas"], "method": {"program": "The DFT code, in Gaussian basis sets, with all electrons and scalar relativity (X2C).", "structures": "Shapes, conformers and spins were searched with the learned potential OrbMol-v2. The lowest few of each spin were then relaxed in PBE0-D3(BJ), which also gave the harmonic vibrations. That used x2c-TZVPPall on C and H, and the energies' basis on other atoms.", "energies": "Single points on those structures, each with a search for lower electronic states, in x2c-TZVPPall (quadruple zeta from K on) with added diffuse functions, and with no counterpoise correction. Open shells are unrestricted, and so is a singlet where that lowers it. Each species has the spin that is lowest in ωB97M-V, which is the main method. ωB97M(2) is a double hybrid.", "CCSD(T)": "On restricted Hartree–Fock orbitals, in x2c-TZVPPall, plus MP2's change on going to x2c-QZVPPall with added diffuse functions. Hf to Hg instead have cc-pwCVTZ-PP and cc-pwCVQZ-PP, with core potentials. The valence is correlated, with any shells just under it, and the rest is frozen. It isn't extrapolated to a complete basis.", "thermal_terms": "An ideal gas at 1 bar, of rigid rotors with PBE0-D3(BJ)'s unscaled harmonic vibrations. The entropy of modes under about 100 cm⁻¹ is damped by Grimme's formula. Only one conformer counts, so entropies and free energies of floppy molecules are rough. All the methods share these terms, and the spin–orbit shift.", "charges_and_bond_orders": "Intrinsic charges and spin populations come from the DFT code's own form of intrinsic atomic orbitals, and bond orders are Wiberg–Mayer indices in similar orbitals.", "spin_orbit_coupling": "Its shift is that of self-consistent two-component PBE0, in a triple-zeta basis with spin–orbit core potentials on heavy atoms. A light degenerate radical has its first-order lowering instead, and a free F, Cl or Br atom has its hydride's shift plus that lowering (an atom's from the DFT code's built-in PBE atom)."}, "check_against_measurements": "This reaction counts as unchecked, as the check had too few cases like it. On 36 measured main-group bond enthalpies (nearly all to H, halogens or alkyls, and none of them to Ga or In), ωB97M-V is off by a mean of 10 kJ/mol (3.1%), and passes the marks that were set beforehand.", "check_of_the_search": "Of 139 random reactions that were searched again, with 2.5 times the effort and other random starts, 0 of 263 species and 2 of 32 saddles came out over 4 kJ/mol lower. The largest fall in a barrier was 41 kJ/mol (13%). The reaction enthalpies moved by a mean of 0.1 kJ/mol (0.04%). That leaves out 1 whose repeat hadn't ended.", "products_less_reactants": {"enthalpy_at_298_K_kJ_per_mol": {"ωB97M-V": 305.8, "PBE0-D3(BJ)": 299.1, "r²SCAN-D4": 282.1, "ωB97M(2)": 318.4, "CCSD(T)": 315.2}, "agreement": "The 5 values agree on its sign. They span 36 kJ/mol, or 12% of ωB97M-V's.", "its_parts_kJ_per_mol": {"ωB97M-V electronic energy": 316.5, "spin–orbit shift": -1.6, "PBE0-D3(BJ) zero-point energy": -11.1, "heating to 298 K": 2.1}, "PBE0-D3(BJ)_entropy_at_298_K_J_per_mol_K": 220, "ωB97M-V_Gibbs_energy_at_1_bar_kJ_per_mol": {"298 K": 240, "500 K": 195, "700 K": 151}, "D3(BJ)_dispersion's_part_of_PBE0's_value_kJ_per_mol": 35.0}, "the_broken_bond_in_PBE0-D3(BJ)": {"ligand": "hmds", "distances_Å": {"Sb–N": 2.002}, "bond_order": 0.92, "relaxed_force_constant_N_per_m": 296, "ligand's_intrinsic_charge_e": -0.32, "ligand's_Bader_charge_e": -0.48, "electronic_energy_to_part_the_unrelaxed_fragments_kJ_per_mol": 325, "their_relaxation_afterwards_kJ_per_mol": {"the rest": -1, "the ligand": -15}}, "ceilings_on_the_rate": {"method": "A rough ceiling, as no path was searched: the equilibrium constant, times the rate at which the two products would rejoin if every collision of hard spheres 5 Å across did so, and at most kT/h. A barrier to rejoining, a change of spin or the need to line up makes the real rate lower, perhaps by powers of ten. It's the forward rate alone, in the high-pressure limit, so a small molecule at a reactor's pressure can be far slower, and a surface far faster. The rates aren't checked against measurements, and an error of 10 kJ/mol changes one 8-fold at 300 °C. The methods share their entropies, whose error can be tenfold too, and isn't in the spread.", "200 °C": {"log10_of_the_rate_per_s": {"ωB97M-V": -12.6, "PBE0-D3(BJ)": -11.8, "r²SCAN-D4": -10.0, "ωB97M(2)": -14.0, "CCSD(T)": -13.6}, "spread_across_methods_in_powers_of_ten": 4.0, "in_ωB97M-V": {"set_by": "the products' parting", "ΔH_kJ_per_mol": 304, "log10_of_the_prefactor_of_exp(−ΔH/RT)_per_s": 21.0}}, "300 °C": {"log10_of_the_rate_per_s": {"ωB97M-V": -6.7, "PBE0-D3(BJ)": -6.1, "r²SCAN-D4": -4.6, "ωB97M(2)": -7.9, "CCSD(T)": -7.6}, "spread_across_methods_in_powers_of_ten": 3.3, "in_ωB97M-V": {"set_by": "the products' parting", "ΔH_kJ_per_mol": 303, "log10_of_the_prefactor_of_exp(−ΔH/RT)_per_s": 20.8}}, "400 °C": {"log10_of_the_rate_per_s": {"ωB97M-V": -2.7, "PBE0-D3(BJ)": -2.1, "r²SCAN-D4": -0.8, "ωB97M(2)": -3.6, "CCSD(T)": -3.4}, "spread_across_methods_in_powers_of_ten": 2.8, "in_ωB97M-V": {"set_by": "the products' parting", "ΔH_kJ_per_mol": 301, "log10_of_the_prefactor_of_exp(−ΔH/RT)_per_s": 20.7}}}, "species": [{"species": "SbCl2(hmds)", "name": "(bis(trimethylsilyl)amido)dichloroantimony", "formula": "C6H18Cl2NSbSi2", "spin": "singlet", "starts_relaxed": {"by the learned potential": 32, "by DFT, until clearly higher": 2}, "in_PBE0-D3(BJ)": {"bonds_to_the_centre": [{"ligand": "Cl", "count": 2, "distances_Å": {"Sb–Cl": 2.366}, "bond_order": 0.8, "relaxed_force_constant_N_per_m": 188, "ligand's_intrinsic_charge_e": -0.39}, {"ligand": "hmds", "count": 1, "distances_Å": {"Sb–N": 2.002}, "bond_order": 0.92, "relaxed_force_constant_N_per_m": 296, "ligand's_intrinsic_charge_e": -0.32}], "angles_degrees": {"Cl–Sb–Cl": [97], "Cl–Sb–N": [100]}, "centre's_charge_e": {"intrinsic": 1.11, "Bader": 1.63}, "dipole_moment_D": 3.55, "highest_filled_level_eV": -7.42, "orbital_gap_eV": 6.08, "zero_point_energy_kJ_per_mol": 608.7, "entropy_at_298_K_J_per_mol_K": 619, "strongest_harmonic_infrared_bands_[cm⁻¹,km/mol]": [[864, 127], [893, 541], [912, 462], [1274, 100], [1282, 130]], "atoms_Å": "Sb 0.000 0.000 0.000; Cl -1.403 -0.576 1.817; Cl -0.998 -1.437 -1.593; C 1.584 -2.390 3.136; Si 1.570 -2.658 1.286; C 3.074 -3.669 0.805; C 0.089 -3.678 0.794; N 1.615 -1.085 0.470; Si 3.148 -0.295 0.115; C 2.846 1.489 -0.394; C 4.236 -0.248 1.635; C 4.027 -1.116 -1.314; H 2.470 -1.837 3.452; H 0.703 -1.830 3.451; H 1.582 -3.350 3.659; H 4.029 -3.208 1.056; H 3.071 -3.899 -0.262; H 3.018 -4.618 1.346; H 0.142 -4.623 1.343; H 0.099 -3.905 -0.273; H -0.864 -3.207 1.032; H 3.830 1.942 -0.554; H 2.295 1.596 -1.331; H 2.340 2.084 0.371; H 4.485 -1.240 2.014; H 5.174 0.261 1.400; H 3.746 0.305 2.440; H 4.892 -0.518 -1.612; H 3.360 -1.194 -2.176; H 4.381 -2.118 -1.073"}}, {"species": "SbCl2", "name": "antimony dichloride", "formula": "Cl2Sb", "spin": "doublet", "⟨S²⟩_in_ωB97M-V": 0.754, "starts_relaxed": {"by the learned potential": 8, "by DFT, until clearly higher": 3}, "in_PBE0-D3(BJ)": {"bonds_to_the_centre": [{"ligand": "Cl", "count": 2, "distances_Å": {"Sb–Cl": 2.336}, "bond_order": 0.94, "relaxed_force_constant_N_per_m": 220, "ligand's_intrinsic_charge_e": -0.35}], "angles_degrees": {"Cl–Sb–Cl": [98]}, "centre's_charge_e": {"intrinsic": 0.7, "Bader": 1.08}, "centre's_intrinsic_spin_population": 0.9, "dipole_moment_D": 2.43, "highest_filled_level_eV": -6.36, "orbital_gap_eV": 3.0, "zero_point_energy_kJ_per_mol": 5.2, "entropy_at_298_K_J_per_mol_K": 310, "strongest_harmonic_infrared_bands_[cm⁻¹,km/mol]": [[126, 2], [361, 79], [379, 32]], "atoms_Å": "Sb 0.000 0.000 0.000; Cl 1.176 -1.853 0.801; Cl -2.117 -0.566 0.812"}}, {"species": "hmds", "name": "bis(trimethylsilyl)aminyl radical", "formula": "C6H18NSi2", "smiles": "C[Si](C)(C)[N][Si](C)(C)C", "spin": "doublet", "⟨S²⟩_in_ωB97M-V": 0.754}], "run_times": ["search over shapes, conformers and spins, with the learned potential OrbMol-v2, 3 runs (3 to 30 atoms): 16 to 212 s each on 4 vCPUs (AMD EPYC, Intel Xeon).", "PBE0-D3(BJ) relaxations and vibrations, in the DFT code (30 atoms): 435 s on 16 vCPUs (AMD EPYC).", "single points in four functionals, with PBE0's charges and bond orders, in the DFT code (30 atoms): 190 s on 16 vCPUs (AMD EPYC).", "PBE0-D3(BJ) relaxations and vibrations, in the DFT code (3 atoms): 115 s on 4 vCPUs (AMD EPYC).", "single points in four functionals, with PBE0's charges and bond orders, in the DFT code (3 atoms): 29 s on 4 vCPUs (AMD EPYC).", "PBE0-D3(BJ) relaxations and vibrations, in the DFT code (27 atoms): 251 s on 8 vCPUs (AMD EPYC).", "single points in four functionals, with PBE0's charges and bond orders, in the DFT code (27 atoms): 218 s on 8 vCPUs (AMD EPYC).", "PBE0 single points without and with spin–orbit coupling, in the DFT code (30 atoms): 26 s on 16 vCPUs (AMD EPYC).", "CCSD(T) in a triple-zeta basis, and MP2 in a quadruple-zeta one, in the DFT code, 2 runs (27 to 30 atoms): 48 to 80 s each on one H200.", "PBE0 single points without and with spin–orbit coupling, in the DFT code (3 atoms): 18 s on 4 vCPUs (AMD EPYC).", "CCSD(T) in a triple-zeta basis, and MP2 in a quadruple-zeta one, in the DFT code (3 atoms): 17 s on 8 vCPUs (AMD EPYC).", "PBE0 single points without and with spin–orbit coupling, in the DFT code (27 atoms): 136 s on 8 vCPUs (AMD EPYC).", "PBE0-D3(BJ) single points of the two unrelaxed fragments, in the DFT code (27 atoms): 19 s on 8 vCPUs (AMD EPYC)."]}